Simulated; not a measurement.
{"formula": "FeSbO2Br", "space_group": "P2_1", "property": "refractive index and optical absorption", "method": {"name": "r²SCAN+U+rVV10 by independent particles, moved to HSE06's gap, without excitons, local fields, phonons or spin–orbit coupling", "program": "dft", "known_error": "We have no test on magnets, and in our tests on 54 other crystals with direct gaps over 1.2 eV, it missed the refractive index measured below the gap by 3% on average."}, "notes": ["In a magnet one shift for all transitions is crude, and those within an ion's own shell, which colour many such crystals, are missing. If p, d or f levels of Sb form a band edge, spin–orbit coupling mixes them, which can brighten a weak or forbidden transition, though not one that parity forbids, and can shrink the spread between polarisations.", "The onsets share the error of HSE06's gap. In our tests on 44 magnetic insulators of 3d metals, HSE06 missed the measured gap, mostly an edge of absorption, by 0.7 eV on average, and was usually too wide.", "The remaining notes are on the crystal's structure and ground state.", "In our tests on oxides, the gap in r²SCAN with a U missed measured ones by 0.5 eV on average, and was about as often too wide as too narrow.", "r²SCAN+U+rVV10 can choose the wrong magnetic order, or give one to a crystal that really has none.", "With a U, an order of the d orbitals can distort a crystal far more than it really does."], "structure": {"cell": {"a": 6.112, "b": 3.835, "c": 7.529, "beta": 103.96}, "sites": [["Fe", "2a", 0.1582, 0, 0.4225], ["Sb", "2a", 0.1745, 0.9942, 0.8998], ["O", "2a", 0.0202, 0.4911, 0.3604], ["O", "2a", 0.0196, 0.4938, 0.8974], ["Br", "2a", 0.4622, 0.4882, 0.6834]], "relaxed_in": "r²SCAN+U+rVV10 (U = 2.5 eV on Fe)", "starting_structure": "a calculated one from the Alexandria database"}, "values": {"refractive_index_at_long_wavelengths": 2.2, "electronic_permittivity": 4.85, "refractive_index_at_589_nm": 2.28, "refractive_index_at_589_nm_by_polarisation": {"at 28° from a": 2.22, "nearly perpendicular to the ac plane": 2.27, "at 14° from c": 2.36}, "birefringence_at_long_wavelengths": 0.118, "birefringence_at_589_nm": 0.139, "abbe_number": 20, "onset_of_direct_absorption_at_1_per_μm_eV": 3.5, "onset_above_band_gap_eV": 0.35, "onset_of_direct_absorption_at_10_per_μm_eV": 4.38, "direct_absorption_at_589_nm_per_μm": 0, "efficiency_of_an_ideal_solar_cell_0.5_μm_thick_by_direct_absorption_percent": 1.4}, "ground_state": {"method": "r²SCAN+U+rVV10", "program": "dft", "energy_above_hull_meV_per_atom": 50, "magnetic_order": "antiferromagnetic"}, "notes_on_the_results": {"notes": ["Every transition is moved up by 0.71 eV, which makes the least direct gap 3.32 eV, as in HSE06. The band gap in HSE06 is 3.15 eV, and without phonons nothing is absorbed between the two.", "The transition across r²SCAN+U+rVV10's least direct gap is weak: its Kane energy 2|p|²/m is 0.03 eV, as a mean over polarisations. The first transition at that point whose mean Kane energy is 1 eV or more lies 1.85 eV higher.", "Some polarisation reaches 1 per μm at 3.33 eV, and at 3.71 eV all of them do, a spread of 0.38 eV. The first polarisation lies at 29° from c and the last at 44° from b, 86° apart. In between, the strongest absorption falls back to 1.9 per μm, at 3.48 eV.", "Up to 10 eV, the mean ε₂, smoothed by 0.1 eV, has a peak of 7.5 at 6.7 eV.", "Sunlight (AM1.5G) offers 1.2 mA/cm² above the band gap of 3.15 eV, of which a film 500 nm thick on a mirror, with no reflection at its front, absorbs 0.5 by direct transitions. With only the radiative loss of a perfect absorber with that gap, a film's efficiency would be 1.4%.", "The remaining notes are on the crystal's structure and ground state.", "The crystal's structure is within 0.1 Å of space group P2_1/m.", "The crystal's relaxation began in space group P2_1/m with 10 atoms in the primitive cell, and didn't keep that symmetry."]}, "run_times": {"this_property": ["HSE06 single point with band energies (20 atoms, 24 k-points, bands at 6 k-points, spin-polarised): 1.7 min on 16 vCPUs (Intel Xeon).", "r²SCAN+U+rVV10 single point with independent-particle optics (20 atoms, 120 k-points, 60-point k-mesh for the optics, 189 bands, k·p interpolation between the k-points, spin-polarised): 3.3 min on 16 vCPUs (Intel Xeon).", "r²SCAN+U+rVV10 single point with independent-particle optics (20 atoms, 120 k-points, 1 k-point for the optics, 55 empty bands, spin-polarised): 1.9 min on 16 vCPUs (AMD EPYC).", "Together these used 1.8 vCPU-hours."]}}